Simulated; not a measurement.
{"formula": "In4SnS7", "space_group": "Pc", "property": "spin–orbit splittings at the band edges", "method": {"name": "r²SCAN with spin–orbit coupling", "program": "dft", "known_error": "In our tests on 11 semiconductors with no atom heavier than tellurium, r²SCAN's split-off energies were typically 5% under the measured ones (in Carrier and Wei, arXiv:cond-mat/0403409), while its gaps are usually too narrow, and its spin splittings have had only one test against measurement (Sakano et al., arXiv:1205.3005)."}, "notes": ["The bands, and so the gap, were made self-consistent with spin–orbit coupling, with no atom moved.", "Coordinates of k are in the reciprocal axes of the conventional cell.", "The remaining notes are on the crystal's structure and ground state.", "The gap in r²SCAN+rVV10 is typically 20 to 30% too narrow, by our tests."], "values": {"r²SCAN_gap_without_the_coupling_eV": 2.1, "r²SCAN_gap_with_the_coupling_eV": 2.1, "valence_top_at": "zone-boundary point k = (0.5, 0, 0)", "conduction_bottom_at": "Γ", "valence_spin_splitting_meV": 0, "valence_spin_splitting_coefficient_α_eV_Å": "under 0.05", "conduction_spin_splitting_meV": 0, "conduction_spin_splitting_coefficient_α_eV_Å": "under 0.05"}, "structure": {"cell": {"a": 7.735, "b": 6.812, "c": 13.217, "beta": 108.24}, "sites": [["In", "2a", 0, 0.071, 0], ["In", "2a", 0.2598, 0.415, 0.5164], ["In", "2a", 0.3919, 0.26, 0.2541], ["In", "2a", 0.5151, 0.0849, 0.0058], ["Sn", "2a", 0.8715, 0.3522, 0.2113], ["S", "2a", 0.1021, 0.0708, 0.2003], ["S", "2a", 0.2178, 0.2536, 0.9284], ["S", "2a", 0.3756, 0.3972, 0.7071], ["S", "2a", 0.506, 0.2631, 0.4535], ["S", "2a", 0.6303, 0.0727, 0.2047], ["S", "2a", 0.7421, 0.2934, 0.9684], ["S", "2a", 0.9619, 0.2643, 0.4304]], "relaxed_in": "r²SCAN+rVV10", "starting_structure": "a guess, made by putting other elements into another crystal's structure, and relaxing or resizing it with learned potentials"}, "ground_state": {"method": "r²SCAN+rVV10", "program": "dft", "energy_above_hull_meV_per_atom": 65, "magnetic_order": "none"}, "notes_on_the_results": {"notes": ["Without the coupling, neither edge is a threefold level that lies clear of the other bands, so no split-off energy is given.", "Spins at the valence edge: the band's two branches lie within 1 meV of each other. Near the zone-boundary point k = (0.5, 0, 0) they have no splitting that is linear in k, or one with a coefficient under 0.05 eV Å. The fit gives about 0.010, which is too small to be resolved here.", "Spins at the conduction edge: the band's two branches lie within 1 meV of each other. Near Γ they have no splitting that is linear in k, or one with a coefficient under 0.05 eV Å. The fit gives about 0.020, which is too small to be resolved here."]}, "run_times": {"this_property": ["r²SCAN single point (24 atoms, 18 k-points): 25 s on 4 vCPUs (AMD EPYC).", "r²SCAN single point (24 atoms, 60 k-points): 23 s on 16 vCPUs (AMD EPYC).", "r²SCAN single point with band energies, 2 runs (24 atoms, 18 k-points): 22 s (bands at 21 k-points) and 44 s (bands at 69 k-points) on 16 vCPUs (AMD EPYC).", "r²SCAN+SOC single point with band energies (24 atoms, 18 k-points, with a search for the band edges over many further k-points): 3.0 min on 16 vCPUs (AMD EPYC).", "Together these used 74 vCPU-minutes."]}}